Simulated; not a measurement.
{"formula": "MgHfIr2", "space_group": "P4/mmm", "property": "orbital make-up of the electronic states", "method": {"name": "r²SCAN, with Löwdin's projections of the states", "program": "our DFT code", "known_error": "In our tests on 61 crystals, our DFT code and VASP agreed within 0.05 eV on a centre and 1 point on a share nine times in ten, but another choice of orbitals often changes a share by 10 to 60% of itself, and typically moves a centre by 0.1 eV, or by 0.3 for an early metal's d and 0.7 for a metal's p."}, "notes": ["Our DFT code projects the states on free atoms' orbitals, made orthogonal by Löwdin's method, and our own script averages over energy, so counts and shares are approximate.", "A shell's centre is the mean energy of the middle 80% of its filled states, over all its element's atoms, and its marks are the means around their 10% and 90% points. Its count includes its share of the bonds, so a formally empty shell has one too.", "Energies are from the Fermi level, and states are counted down to −12 eV, or −17 for Hf 5d. A shell may have gaps between its marks, so its centre is a mean and needn't be a level. Weight in a distant band can pull a mark far out, and the centre too.", "Densities of states are of both spins, and are converged to about 5%, except beside narrow peaks and in dips. Those at the Fermi level are averaged over about 0.1 eV, so beside a steep edge they take in its tail.", "These states are calculated without spin–orbit coupling, which would split Hf 5d and Ir 5d."], "caution": "Some of these results are doubtful; see the notes after them.", "values": {"filled_shells": {"Hf 5d": {"electrons_per_atom": 3.1, "centre_eV": -3.72, "lower_mark_eV": -5.6, "upper_mark_eV": -1.2}, "Ir 5d": {"electrons_per_atom": 8.2, "centre_eV": -3.21, "lower_mark_eV": -5.0, "upper_mark_eV": -1.6}}, "states_at_the_fermi_level_per_eV_per_atom": 0.11, "mean_states_per_eV_per_atom_in_ranges_from_the_fermi_level": {"−1.5 to 0 eV": 0.34, "−0.3 to 0 eV": 0.091, "0 to 0.3 eV": 0.15, "0 to 1.5 eV": 0.45}, "shares_at_the_fermi_level_percent": {"Ir 5d": 39, "Hf 5d": 17, "the rest": 43}, "states_at_the_fermi_level_per_eV_per_atom_of_its_element": {"Hf 5d": 0.073, "Ir 5d": 0.082}}, "structure": {"cell": {"a": 4.41, "c": 3.288}, "sites": [["Mg", "1a", 0, 0, 0], ["Hf", "1c", 0.5, 0.5, 0], ["Ir", "2e", 0, 0.5, 0.5]], "relaxed_in": "r²SCAN", "starting_structure": "a calculated one from the Open Quantum Materials Database"}, "ground_state": {"method": "r²SCAN", "program": "our DFT code", "energy_above_hull_meV_per_atom": 43, "magnetic_order": "none"}, "notes_on_the_results": {"notes": ["Within 1.5 eV of the Fermi level the density of states, per eV and atom and averaged over about 0.1 eV, is highest (0.83) at the lower end of that range. Within 1.5 eV of the Fermi level it is lowest (0.085) at −0.10 eV.", "The rest of the states lies in shells that aren't named, such as most elements' outer s, or in no orbital, as between the atoms. At the Fermi level it is so large that the named shells are a poor description. Most metals' empty p shells aren't projected on, so their neighbours' counts and shares take in part of that weight.", "The remaining notes are on the crystal's structure and ground state.", "The crystal lies 43 meV per atom above another structure of this formula, one from the Materials Project in space group Fm-3m."]}, "run_times": {"this_property": ["Our DFT code, r²SCAN single point with density of states (4 atoms, 704 k-points, 4,500-point k-mesh for the density of states): 45 s on 4 vCPUs (Intel Xeon)."]}}